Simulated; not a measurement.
{"formula": "Rb2CdSiTe4", "space_group": "I-42m", "property": "spin–orbit splittings at the band edges", "method": {"name": "r²SCAN with spin–orbit coupling", "program": "dft", "known_error": "In our tests on 11 semiconductors with no atom heavier than tellurium, r²SCAN's split-off energies were typically 5% under the measured ones (in Carrier and Wei, arXiv:cond-mat/0403409), while its gaps are usually too narrow, and its spin splittings have had only one test against measurement (Sakano et al., arXiv:1205.3005)."}, "notes": ["The bands, and so the gap, were made self-consistent with spin–orbit coupling, with no atom moved.", "Coordinates of k are in the reciprocal axes of the conventional cell.", "The remaining notes are on the crystal's structure and ground state.", "The gap in r²SCAN+rVV10 is typically 20 to 30% too narrow, by our tests.", "With spin–orbit coupling a gap in r²SCAN+rVV10 is usually too narrow, so it needn't be nearer the real one than the gap without."], "caution": "Some of these results are doubtful; see the notes after them.", "structure": {"cell": {"a": 8.746, "c": 7.229}, "sites": [["Rb", "4c", 0, 0.5, 0], ["Cd", "2a", 0, 0, 0], ["Si", "2b", 0, 0, 0.5], ["Te", "8i", 0.162, 0.162, 0.2824]], "relaxed_in": "r²SCAN+rVV10", "starting_structure": "a calculated one, made by putting other elements into a structure from the Materials Project or the Crystallography Open Database and relaxing it with the learned potential PET-OMat"}, "values": {"r²SCAN_gap_without_the_coupling_eV": 1.46, "r²SCAN_gap_with_the_coupling_eV": 1.22, "valence_top_at": "Γ", "conduction_bottom_at": "zone-boundary point k = (1, 0, 0)", "valence_spin_splitting_meV": 0, "valence_spin_splitting_coefficient_α_eV_Å": "under 0.05", "conduction_spin_splitting_meV": 0, "conduction_spin_splitting_coefficient_α_eV_Å": 0.06}, "ground_state": {"method": "r²SCAN+rVV10", "program": "dft", "energy_above_hull_meV_per_atom": 0, "magnetic_order": "none"}, "notes_on_the_results": {"notes": ["Without the coupling, the valence edge at Γ has three levels within 376 meV. With it, the second pair of levels there lies 215 meV lower than the first, and the third 866 meV lower. The closest fit to one threefold level has a split-off energy of 682 meV. That doesn't count as a value, since levels so far apart may be unrelated, and fit by chance.", "Without the coupling, the conduction edge isn't a threefold level that lies clear of the other bands, so it gets no split-off energy.", "Spins at the valence edge: the band's two branches lie within 1 meV of each other. Near Γ they have no splitting that is linear in k, or one with a coefficient under 0.05 eV Å. The fit gives about 0.022, which is too small to be resolved here.", "Spins at the conduction edge: the band's two branches lie within 1 meV of each other. Near the zone-boundary point k = (1, 0, 0) they part by 2αk, with a linear coefficient α of 0.06 eV Å across [0 0 1] and next to nothing along it. The spins turn the opposite way to k as k goes round the point, in Dresselhaus's pattern. Their component along any one axis makes up at most 50% of their squared length, with each direction of k weighted by its splitting squared. Rashba's pattern makes up 0% of the spins' squared length, with the same weights."]}, "run_times": {"this_property": ["r²SCAN single point, 2 runs (8 atoms): 10 s (144 k-points) and 12 s (32 k-points) on 4 vCPUs.", "r²SCAN single point with band energies, 2 runs (8 atoms, 32 k-points): 7 s (bands at 36 k-points) and 23 s (bands at 6 k-points) on 4 vCPUs (AMD EPYC).", "r²SCAN+SOC single point with band energies (8 atoms, 32 k-points, with a search for the band edges over many further k-points): 23 s on 16 vCPUs (AMD EPYC).", "Together these used 9.6 vCPU-minutes."]}}